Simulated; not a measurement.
{"formula": "CsRbMnCl4", "space_group": "P2_1/m", "property": "orbital make-up of the electronic states", "method": {"name": "r²SCAN+U+rVV10 (U = 1.7 eV on Mn), with Löwdin's projections of the states", "program": "our DFT code", "known_error": "In our tests on eleven compounds of Cr to Ni, VASP's U, which acts on other orbitals than our DFT code's, gave the d states 1 to 9 points more of the valence edge, in one made the lowest empty state another band's, and moved the d states' centre up by up to 0.4 eV and the anion's p down by up to 0.6 in the five where those were compared, while another choice of orbitals often changes a share by 10 to 60% of itself."}, "notes": ["Our DFT code projects the states on free atoms' orbitals, made orthogonal by Löwdin's method, and our own script averages over energy, so counts and shares are approximate.", "A shell's centre is the mean energy of the middle 80% of its filled states, over all its element's atoms, and its marks are the means around their 10% and 90% points. Its count includes its share of the bonds, so a formally empty shell has one too.", "Energies are from the valence-band top, and states are counted down to −12 eV, or −17 for Cs 5p, Rb 4p and Cl 3p. A shell may have gaps between its marks, so its centre is a mean and needn't be a level. Weight in a distant band can pull a mark far out, and the centre too.", "The U lowers the filled states of the shell that it acts on and raises the empty ones, so these figures depend on its size.", "The shares of the highest filled and the lowest empty state are means over any states that are degenerate with them. Those within 0.3 eV can differ, since a flatter band nearby can outweigh that state.", "The rest of the states lies in shells that aren't named, such as most elements' outer s, or in no orbital, as between the atoms. At the lowest empty state it is so large that the named shells are a poor description. Most metals' empty p shells aren't projected on, so their neighbours' counts and shares take in part of that weight.", "The empty d shell of Cs isn't projected on, so the other atoms' shares take in part of that weight.", "These states are calculated without spin–orbit coupling, which would split Cs 5p and Rb 4p.", "The remaining notes are on the crystal's structure and ground state.", "In our tests on five chlorides and bromides, the gap in r²SCAN with a U was up to 1.5 eV too narrow.", "r²SCAN+U+rVV10 can choose the wrong magnetic order, or give one to a crystal that really has none."], "caution": "The crystal's structure or ground state is in some doubt; see the notes after the results.", "structure": {"cell": {"a": 6.626, "b": 7.205, "c": 10.004, "beta": 112.37}, "sites": [["Cs", "2e", 0.1418, 0.25, 0.3992], ["Rb", "2e", 0.3106, 0.25, 0.977], ["Mn", "2e", 0.6716, 0.25, 0.7758], ["Cl", "2e", 0.8512, 0.25, 0.0328], ["Cl", "2e", 0.9157, 0.25, 0.6588], ["Cl", "4f", 0.5564, 0.489, 0.2798]], "relaxed_in": "r²SCAN+U+rVV10 (U = 1.7 eV on Mn)", "starting_structure": "a calculated one from the Alexandria database"}, "values": {"filled_shells": {"Cs 5p": {"electrons_per_atom": 6.0, "centre_eV": -6.78, "lower_mark_eV": -6.9, "upper_mark_eV": -6.6}, "Rb 4p": {"electrons_per_atom": 6.0, "centre_eV": -9.43, "lower_mark_eV": -9.5, "upper_mark_eV": -9.4}, "Mn 3d": {"electrons_per_atom": 5.2, "centre_eV": -2.53, "lower_mark_eV": -3.7, "upper_mark_eV": -0.4}, "Cl 3p": {"electrons_per_atom": 5.7, "centre_eV": -1.95, "lower_mark_eV": -3.4, "upper_mark_eV": -0.8}}, "shares_within_0.3_eV_of_the_valence_band_top_percent": {"Cl 3p": 68, "Mn 3d": 31, "the rest": 2}, "shares_within_0.3_eV_of_the_conduction_band_bottom_percent": {"Mn 3d": 81, "Cl 3p": 4, "the rest": 15}, "shares_of_the_highest_filled_state_percent": {"Cl 3p": 70, "Mn 3d": 28, "the rest": 1}, "shares_of_the_lowest_empty_state_percent": {"Mn 3d": 7, "Cl 3p": 3, "the rest": 90}}, "ground_state": {"method": "r²SCAN+U+rVV10", "program": "our DFT code", "energy_above_hull_meV_per_atom": 38, "magnetic_order": "antiferromagnetic", "kind_of_order_is_decided_in_this_method": false}, "notes_on_the_results": {"notes": ["The highest energy at which Cs 5p holds most of the states is −6.65 eV, and the next band begins 2.85 eV above that. The highest energy at which Rb 4p holds most of the states is −9.35 eV, and the next band begins 2.45 eV above that.", "The remaining notes are on the crystal's structure and ground state.", "The crystal's relaxation moved far from the starting structure.", "The magnetic order is undecided, since the lowest states are too close to rank with confidence.", "The gap depends on the order: in r²SCAN+U+rVV10 and on the same k-points, another state, with a net moment of 5.0 μB per formula unit, has a gap that is 0.16 eV narrower."]}, "run_times": {"this_property": ["Our DFT code, r²SCAN+U+rVV10 single point with density of states (14 atoms, 48 k-points, 432-point k-mesh for the density of states, spin-polarised): 5.0 min on 16 vCPUs (Intel Xeon)."]}}